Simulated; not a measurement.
{"formula": "Co2Ga2Ge", "space_group": "P-3m1", "property": "relaxed structure and formation energy", "method": {"name": "r²SCAN", "program": "dft", "known_error": "On alloys and other crystals with few anions or none in our tests, it missed measured formation enthalpies by 0.05 eV per atom and volumes by 1.5% on average. Its competing phases and elements may have used one too. Put on one zero, their energies agreed within 0.13 meV per atom in nine of ten, but about one magnetic run in fifty ended in another state."}, "notes": ["A learned potential took the relaxation's first steps, and DFT finished it. No distortion of lower symmetry was looked for, except any that an order of spins or orbitals brings, so the crystal may be unstable against one.", "The hull is built from a list of measured and predicted phases of these elements, in the same method. Most of those were relaxed by a learned potential and then loosely by DFT, which in a few left the potential's cell as it was.", "In our tests the cohesive energies of 22 transition metals missed by 0.4 eV per atom on average, and a compound carries its elements' errors in proportion.", "The states at the Fermi level are averaged over about 0.1 eV.", "The formation energy is relative to ferromagnetic fcc Co (lower in r²SCAN than its usual form), α-Ga and diamond Ge.", "Our list of phases has no other structure of this formula, so none was compared.", "r²SCAN puts the magnetic metals Cr, Fe and Co too low in energy beside many of their compounds, so one that has been made can seem unstable, most of all where that element is among its competing phases. In our tests, the formation energies of CoSb, Co₂P, Zr₂Co, HfCo₂, FeGe, FeSi and Cr₃Si lay about 0.1 to 0.2 eV per atom above measured ones, but those of Pt's alloys with Cr or Fe (CrPt₃, FePt, FePt₃ and Fe₃Pt) lay about as far below."], "values": {"formation_energy_eV_per_atom": -0.148, "energy_above_hull_meV_per_atom": 16, "cohesive_energy_eV_per_atom": 3.95, "band_gap_eV": 0.0, "states_at_fermi_level_per_eV_per_atom": 0.61, "unenhanced_sommerfeld_coefficient_mJ_per_K2_per_mol_of_atoms": 1.44, "density_g_per_cm3": 8.25, "volume_Å3_per_atom": 13.28, "magnetic_order": "none", "dimensions_of_bonding": 3, "is_polar": false, "nearest_neighbours_Å": {"Co–Ge": 2.38, "Co–Ga": 2.44}, "neighbours": {"Co": "3 Ge at 2.38 Å, 5 Ga (1 at 2.44, 1 at 2.47 and 3 at 2.54 Å) and 3 Co at 2.65 Å", "Ga": "5 Co (1 at 2.44, 1 at 2.47 and 3 at 2.54 Å), 3 Ga at 2.63 Å and 3 Ge at 2.91 Å", "Ge": "6 Co at 2.38 Å and 6 Ga at 2.91 Å"}, "shortest_distances_of_other_pairs_Å": {"Ge–Ge": 3.95}, "lowest_mixture_of_other_formulas": [{"formula": "CoGa2", "space_group": "P4/mmm", "share_of_atoms": 0.6, "formation_energy_eV_per_atom": -0.204, "structure_is_by_analogy": true}, {"formula": "CoGe", "space_group": "Pnma", "share_of_atoms": 0.4, "formation_energy_eV_per_atom": -0.104, "structure_is_by_analogy": true}], "energy_above_that_mixture_meV_per_atom": 16}, "structure": {"cell": {"a": 3.952, "c": 4.909}, "sites": [["Co", "2d", "1/3", "2/3", 0.137], ["Ga", "2d", "1/3", "2/3", 0.6334], ["Ge", "1a", 0, 0, 0]], "relaxed_in": "r²SCAN", "before_relaxation": {"source": "a calculated one from the Alexandria database", "space_group": "P-3m1", "cell": {"a": 4.002, "c": 4.961}, "sites": [["Co", "2d", "1/3", "2/3", 0.1367], ["Ga", "2d", "1/3", "2/3", 0.6335], ["Ge", "1a", 0, 0, 0]]}}, "notes_on_the_results": {"notes": ["The relaxed crystal is itself among the listed phases, one from Alexandria.", "No lower state came from starting with parallel or opposed spins. The first, coarse run had moments, which died in the relaxation."]}, "run_times": {"relaxation_and_ground_state": ["The learned potential PET-OMat, first guess at the structure, which DFT may not use (5 atoms): 8 s on 4 vCPUs (AMD EPYC).", "r²SCAN single point, 14 runs: from 4 s (5 atoms, 486 k-points, light settings) to 32 s (10 atoms, 432 k-points, spin-polarised, light settings) on 4 vCPUs, summing to 2.6 min.", "r²SCAN relaxation, 2 runs (5 atoms, 800 k-points, spin-polarised, 6 steps): 21 to 26 s each on 4 vCPUs (Intel Xeon 6975P-C).", "r²SCAN single point with band energies (5 atoms, 800 k-points, bands at 394 k-points): 8 s on 4 vCPUs (AMD EPYC 9R45).", "Together these used 15 vCPU-minutes."]}}